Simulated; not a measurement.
{"formula": "Ru", "space_group": "P6_3/mmc", "property": "Raman spectrum", "method": {"name": "harmonic modes at Γ, from force constants by perturbation theory in r²SCAN", "program": "The DFT code, with our own scripts for the modes and their symmetries", "known_error": "In our tests on 8 metals, half of 23 measured Raman lines were met within 2.1%, but three were 13 to 15% off."}, "notes": ["The lines' areas aren't calculated.", "The k-points can move a metal's low modes far: in our tests a denser mesh raised one by half in one metal, and made a large imaginary one real in another."], "caution": "Some of these results are doubtful; see the notes after them.", "values": {"lines_allowed_by_symmetry": 1, "strongest_line_cm-1": 198, "strongest_line_percent_of_area": null, "strongest_line_efficiency_1e-9_per_cm_per_sr": null, "total_efficiency_1e-9_per_cm_per_sr": null, "lines": [{"frequency_cm-1": 198, "symmetry": "E2g"}], "optical_modes_by_where_symmetry_allows_them": {"Raman": "E2g", "neither Raman nor infrared": "B1g"}}, "structure": {"cell": {"a": 2.704, "c": 4.261}, "sites": [["Ru", "2c", "1/3", "2/3", 0.25]], "relaxed_in": "r²SCAN", "starting_structure": "a measured one from the Crystallography Open Database"}, "ground_state": {"method": "r²SCAN", "program": "dft", "energy_above_hull_meV_per_atom": 0, "magnetic_order": "none"}, "notes_on_the_results": {"notes": ["In r²SCAN the crystal has no gap, so any laser would be in resonance.", "A separate calculation of its harmonic spectrum, by frozen waves, found no imaginary mode at its own wavevectors."]}, "run_times": {"this_property": ["r²SCAN DFPT Γ-point phonons with their ground state (2 atoms, 9,216 k-points): 34 s on 16 vCPUs (AMD EPYC)."]}}